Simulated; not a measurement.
{"formula": "AgSc(CO3)2", "space_group": "C2/c", "property": "elastic stiffness", "method": {"name": "r²SCAN, from the stresses under strains of about 1% with the atoms relaxed, at 0 K", "program": "dft", "known_error": "In our tests of r²SCAN on semiconductors and insulators without moments, the bulk modulus was typically 6% from the measured one (167 crystals), and the shear modulus 4%, mostly too high (57)."}, "notes": ["The constants are the independent ones, in Voigt's notation, with x along a and y in the plane of a and b.", "The remaining notes are on the crystal's structure and ground state.", "r²SCAN puts Cu's and Ag's filled d levels too high, so such a compound's gap is typically 0.8 to 1.5 eV too narrow, and can close."], "caution": "Some of these results are doubtful; see the notes after them.", "structure": {"cell": {"a": 9.02, "b": 8.055, "c": 6.825, "beta": 117.05}, "sites": [["Ag", "4e", 0, 0.0725, 0.25], ["Sc", "4e", 0, 0.5793, 0.25], ["C", "8f", 0.2346, 0.357, 0.2672], ["O", "8f", 0.0846, 0.3755, 0.1069], ["O", "8f", 0.1589, 0.2325, 0.7514], ["O", "8f", 0.2388, 0.0584, 0.5602]], "relaxed_in": "r²SCAN", "starting_structure": "a calculated one from the Alexandria database"}, "values": {"bulk_modulus_GPa": null, "shear_modulus_GPa": null, "young_modulus_GPa": null, "poisson_ratio": null, "elastically_stable": null, "elastic_constants_GPa": {"C11": 175, "C12": 102, "C13": 62.7, "C22": 85.9, "C23": 42.4, "C33": 185, "C44": 0.6, "C55": 55.1, "C66": 69.8, "C15": 11.2, "C25": 0.4, "C35": 44.9, "C46": -4.2}, "density_g_per_cm3": 4.1}, "ground_state": {"method": "r²SCAN", "program": "dft", "energy_above_hull_meV_per_atom": 34, "magnetic_order": "none"}, "notes_on_the_results": {"notes": ["Hill's mean would give a bulk modulus of 82.3 GPa and a shear modulus of 21.4 GPa. Those may be far off, and don't count as results, since a strain in the proportions ε₄ = 1, ε₆ = 0.1 costs too little to tell whether the crystal is mechanically stable.", "The remaining notes are on the crystal's structure and ground state.", "The crystal lies 34 meV per atom above another structure of this formula, one from our own calculations in space group R-3."]}, "run_times": {"this_property": ["r²SCAN relaxation in a fixed cell for the elastic constants, 9 runs (20 atoms, 100 k-points): from 8 s (2 steps) to 24 s (7 steps) on 16 vCPUs (AMD EPYC), summing to 2.9 min."]}}